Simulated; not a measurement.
{"formula": "Sr6IrAu2", "space_group": "Pnnm", "property": "Mössbauer parameters", "of": {"nucleus": "197Au"}, "method": {"name": "r²SCAN", "program": "dft", "known_error": "Those of linear gold(I) were 11 to 38% too small, and those of square-planar gold(III) up to 1.9 mm/s off, most of all where the measured one is near zero."}, "notes": ["Spin–orbit coupling is left out, which can move the gradients at and beside Ir and Au. In our tests it moved some heavy elements' by next to nothing, and Bi's in Bi₂Se₃ by over half.", "The line was fitted to shifts from −1.47 to +2.45 mm/s, so one outside that range may be further off."], "values": {"sites": {"Au": {"isomer_shift_mm_per_s": null, "quadrupole_splitting_mm_per_s": 0.43, "Vzz_1e21_V_per_m2": 4.02, "asymmetry": 0.19, "Vzz_axis": "at 48° to its shortest bond (to Sr)"}}}, "structure": {"cell": {"a": 7.224, "b": 7.681, "c": 13.06}, "sites": [["Sr", "4g", 0.2256, 0.3176, 0], ["Sr", "8h", 0.2337, 0.8423, 0.1587], ["Ir", "2a", 0, 0, 0], ["Au", "4f", 0, 0.5, 0.1765]], "relaxed_in": "r²SCAN", "starting_structure": "a calculated one from the Alexandria database"}, "ground_state": {"method": "r²SCAN", "program": "dft", "energy_above_hull_meV_per_atom": 36, "magnetic_order": "none"}, "notes_on_the_results": {"notes": ["The parameters are for atoms at rest. Velocities are for the γ ray of 77.3 keV. The splitting has the sign of eQVzz, for the ground level's tabulated quadrupole moment Q of +547 mb (Stone, IAEA, INDC(NDS)-0833, 2021).", "At Au the isomer shift comes out as +8.61 mm/s.", "By Löwdin's projections in the DFT code, Au's d orbitals hold 9.71 electrons, and dxy + dx²−y² − (dxz + dyz)/2 − dz² is 0.00, with z along the axis of Vzz. These counts move charge from anions to cations, so they compare only between sites with like neighbours, and to about 0.03 electron. A positive imbalance makes Vzz more positive, but uneven p orbitals, which aren't counted, often outweigh it.", "The isomer shift is against a source in Pt, from the density at the nucleus by a straight line that is fitted to the measured shifts of 12 sites. It misses those by nearly a fifth of their range, so the shift isn't given as a value."]}, "run_times": {"this_property": ["r²SCAN single point with electric field gradients (18 atoms, 280 k-points): 1.8 min on 4 vCPUs (Intel Xeon).", "r²SCAN single point with electric field gradients on a coarser k-mesh as a check (18 atoms, 120 k-points): 63 s on 4 vCPUs (Intel Xeon).", "r²SCAN single point (18 atoms, 120 k-points): 39 s on 16 vCPUs (Intel Xeon).", "Together these used 22 vCPU-minutes."]}}